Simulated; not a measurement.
{"formula": "LaSiBO5", "space_group": "P3_1", "property": "infrared spectrum", "method": {"name": "r²SCAN, from the harmonic vibrations at Γ and the Born charges", "program": "dft", "known_error": "In our tests of r²SCAN on 200 measured infrared and Raman lines of 41 crystals, half of the frequencies were within 1.6% and nine in ten within 7%, soft ones worst, but no intensity was compared with a measurement."}, "notes": ["By symmetry, the optical modes are 23A + 23E, seen in both Raman and infrared spectra.", "Only a few kinds of bond are examined in naming a mode's motion, so it may also stretch others.", "The lines are at their harmonic, transverse frequencies. Stability away from Γ wasn't calculated. Intensities are areas, averaged over directions and for a mole of the formula as it's written. A relative one has the largest as 100. Brackets give the direction of the field that is absorbed. Only the main shares of the kinetic energy are given.", "The remaining notes are on the crystal's structure and ground state.", "The gap in r²SCAN is typically 20 to 30% too narrow, by our tests."], "values": {"infrared_active_lines": 46, "strongest_line_cm-1": 868, "its_intensity_km_per_mol": 1694, "total_intensity_km_per_mol": 7163, "highest_polar_longitudinal_frequency_cm-1": 1144, "lines": [{"frequency_cm-1": 77, "symmetry": "A (∥ c)", "relative_intensity": 0, "raman_active": true, "kinetic_energy": "La 60%, O 36%"}, {"frequency_cm-1": 98, "symmetry": "E (⊥ c)", "relative_intensity": 0, "raman_active": true, "kinetic_energy": "La 69%, O 26%"}, {"frequency_cm-1": 112, "symmetry": "E (⊥ c)", "relative_intensity": 0, "raman_active": true, "kinetic_energy": "La 68%, O 28%"}, {"frequency_cm-1": 121, "symmetry": "A (∥ c)", "relative_intensity": 1, "raman_active": true, "kinetic_energy": "La 61%, O 32%"}, {"frequency_cm-1": 142, "symmetry": "A (∥ c)", "relative_intensity": 0, "raman_active": true, "kinetic_energy": "O 55%, La 24%, Si 17%"}, {"frequency_cm-1": 145, "symmetry": "E (⊥ c)", "relative_intensity": 1, "raman_active": true, "kinetic_energy": "La 49%, O 45%"}, {"frequency_cm-1": 151, "symmetry": "A (∥ c)", "relative_intensity": 0, "raman_active": true, "kinetic_energy": "O 66%, La 28%"}, {"frequency_cm-1": 176, "symmetry": "A (∥ c)", "relative_intensity": 17, "raman_active": true, "kinetic_energy": "O 52%, La 38%"}, {"frequency_cm-1": 178, "symmetry": "E (⊥ c)", "relative_intensity": 27, "raman_active": true, "kinetic_energy": "O 54%, La 37%"}, {"frequency_cm-1": 199, "symmetry": "A (∥ c)", "relative_intensity": 0, "raman_active": true, "kinetic_energy": "O 58%, La 29%"}, {"frequency_cm-1": 201, "symmetry": "E (⊥ c)", "relative_intensity": 6, "raman_active": true, "kinetic_energy": "O 75%"}, {"frequency_cm-1": 248, "symmetry": "E (⊥ c)", "relative_intensity": 0, "raman_active": true, "kinetic_energy": "O 80%"}, {"frequency_cm-1": 249, "symmetry": "A (∥ c)", "relative_intensity": 0, "raman_active": true, "kinetic_energy": "O 94%"}, {"frequency_cm-1": 277, "symmetry": "E (⊥ c)", "relative_intensity": 0, "raman_active": true, "kinetic_energy": "O 80%, Si 18%"}, {"frequency_cm-1": 300, "symmetry": "A (∥ c)", "relative_intensity": 0, "raman_active": true, "kinetic_energy": "O 94%"}, {"frequency_cm-1": 310, "symmetry": "E (⊥ c)", "relative_intensity": 1, "raman_active": true, "kinetic_energy": "O 82%, Si 15%"}, {"frequency_cm-1": 337, "symmetry": "A (∥ c)", "relative_intensity": 0, "raman_active": true, "kinetic_energy": "O 86%"}, {"frequency_cm-1": 364, "symmetry": "A (∥ c)", "relative_intensity": 3, "raman_active": true, "kinetic_energy": "O 87%"}, {"frequency_cm-1": 364, "symmetry": "E (⊥ c)", "relative_intensity": 3, "raman_active": true, "kinetic_energy": "O 90%"}, {"frequency_cm-1": 399, "symmetry": "A (∥ c)", "relative_intensity": 0, "raman_active": true, "kinetic_energy": "O 86%"}, {"frequency_cm-1": 401, "symmetry": "E (⊥ c)", "relative_intensity": 2, "raman_active": true, "kinetic_energy": "O 80%, Si 16%"}, {"frequency_cm-1": 442, "symmetry": "E (⊥ c)", "relative_intensity": 16, "raman_active": true, "kinetic_energy": "O 70%, Si 24%"}, {"frequency_cm-1": 467, "symmetry": "A (∥ c)", "relative_intensity": 0, "raman_active": true, "kinetic_energy": "O 56%, Si 44%"}, {"frequency_cm-1": 480, "symmetry": "E (⊥ c)", "relative_intensity": 6, "raman_active": true, "kinetic_energy": "O 84%"}, {"frequency_cm-1": 484, "symmetry": "A (∥ c)", "relative_intensity": 4, "raman_active": true, "kinetic_energy": "O 69%, Si 25%"}, {"frequency_cm-1": 528, "symmetry": "E (⊥ c)", "relative_intensity": 1, "raman_active": true, "kinetic_energy": "O 87%"}, {"frequency_cm-1": 528, "symmetry": "A (∥ c)", "relative_intensity": 10, "raman_active": true, "kinetic_energy": "O 73%, B 21%"}, {"frequency_cm-1": 559, "symmetry": "E (⊥ c)", "relative_intensity": 3, "raman_active": true, "kinetic_energy": "O 58%, Si 31%"}, {"frequency_cm-1": 606, "symmetry": "A (∥ c)", "relative_intensity": 1, "raman_active": true, "kinetic_energy": "O 71%, B 17%"}, {"frequency_cm-1": 642, "symmetry": "E (⊥ c)", "relative_intensity": 5, "raman_active": true, "kinetic_energy": "O 91%"}, {"frequency_cm-1": 668, "symmetry": "A (∥ c)", "relative_intensity": 0, "raman_active": true, "kinetic_energy": "O 93%"}, {"frequency_cm-1": 736, "symmetry": "E (⊥ c)", "relative_intensity": 17, "raman_active": true, "kinetic_energy": "O 58%, B 38%"}, {"frequency_cm-1": 820, "symmetry": "E (⊥ c)", "relative_intensity": 8, "raman_active": true, "kinetic_energy": "O 57%, B 26%, Si 17%"}, {"frequency_cm-1": 826, "symmetry": "A (∥ c)", "relative_intensity": 20, "raman_active": true, "kinetic_energy": "O 63%, Si 33%"}, {"frequency_cm-1": 857, "symmetry": "A (∥ c)", "relative_intensity": 0, "raman_active": true, "kinetic_energy": "B 76%, O 20%", "motion": "stretches B–O"}, {"frequency_cm-1": 868, "symmetry": "E (⊥ c)", "relative_intensity": 100, "raman_active": true, "kinetic_energy": "O 62%, B 20%, Si 18%"}, {"frequency_cm-1": 902, "symmetry": "A (∥ c)", "relative_intensity": 0, "raman_active": true, "kinetic_energy": "O 76%, B 22%"}, {"frequency_cm-1": 919, "symmetry": "E (⊥ c)", "relative_intensity": 35, "raman_active": true, "kinetic_energy": "O 67%, B 17%, Si 16%", "motion": "stretches B–O"}, {"frequency_cm-1": 954, "symmetry": "A (∥ c)", "relative_intensity": 4, "raman_active": true, "kinetic_energy": "O 52%, Si 24%, B 24%"}, {"frequency_cm-1": 974, "symmetry": "E (⊥ c)", "relative_intensity": 0, "raman_active": true, "kinetic_energy": "O 60%, B 31%"}, {"frequency_cm-1": 981, "symmetry": "A (∥ c)", "relative_intensity": 41, "raman_active": true, "kinetic_energy": "O 53%, B 42%", "motion": "stretches B–O"}, {"frequency_cm-1": 1008, "symmetry": "A (∥ c)", "relative_intensity": 31, "raman_active": true, "kinetic_energy": "O 54%, Si 45%"}, {"frequency_cm-1": 1018, "symmetry": "E (⊥ c)", "relative_intensity": 13, "raman_active": true, "kinetic_energy": "O 51%, Si 39%"}, {"frequency_cm-1": 1027, "symmetry": "A (∥ c)", "relative_intensity": 7, "raman_active": true, "kinetic_energy": "B 54%, O 44%", "motion": "stretches B–O"}, {"frequency_cm-1": 1028, "symmetry": "E (⊥ c)", "relative_intensity": 34, "raman_active": true, "kinetic_energy": "B 55%, O 35%", "motion": "stretches B–O"}, {"frequency_cm-1": 1142, "symmetry": "E (⊥ c)", "relative_intensity": 0, "raman_active": true, "kinetic_energy": "B 48%, O 48%", "motion": "stretches B–O"}]}, "structure": {"cell": {"a": 6.89, "c": 6.738}, "sites": [["La", "3a", -0.0008, 0.4094, 0], ["Si", "3a", 0.4155, 0.002, 0.1683], ["B", "3a", 0.0122, 0.8989, 0.979], ["O", "3a", 0.0524, 0.0011, 0.7851], ["O", "3a", 0.1348, 0.6068, 0.6611], ["O", "3a", 0.1532, 0.3465, 0.361], ["O", "3a", 0.3324, 0.1414, 0.3136], ["O", "3a", 0.5458, 0.3987, 0.6716]], "relaxed_in": "r²SCAN", "starting_structure": "a calculated one from the Materials Project"}, "ground_state": {"method": "r²SCAN", "program": "dft", "energy_above_hull_meV_per_atom": 0, "magnetic_order": "none"}, "notes_on_the_results": {"notes": ["The Born charges, as means over directions and each element's atoms, are 4.15 for La, 3.25 for Si, 2.54 for B and −1.99 for O. A line's dipole needn't follow from the mean Born charges, since their principal values run from −2.84 to −1.18 for O."]}, "run_times": {"this_property": ["r²SCAN DFPT Γ-point phonons, permittivity and Born charges with their ground state (24 atoms, 4×4×4 k-mesh, further k-points of its own for the field's response): 89 s on 16 vCPUs (Intel Xeon)."]}}